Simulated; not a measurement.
{"formula": "Be2Ge2As3P", "space_group": "C2", "property": "point defect", "of": {"defect": "Ge vacancy"}, "method": {"name": "HSE06 supercell at one k-point, with the atoms held where r²SCAN left them after a search in PBEsol, and corrected for its size", "program": "VASP 6.6.1, with our DFT code for the band gap and the permittivities, and pydefect 0.10.1 for the correction", "known_error": "This sort of defect wasn't checked systematically, but donors' levels deeper than 0.1 eV were 0.3 eV from measured ones on average, and anion vacancies' 0.5 eV."}, "notes": ["Charges from +2 to −4 were calculated, in a supercell of 48 atoms whose images lie 10.0 Å apart. There, at one mean-value k-point, away from Γ, VASP relaxed 55 defect structures with PBEsol, and then, with r²SCAN, the best at each charge that the defect held. A relaxation stops, often at its first step in the second functional, once it is predicted to gain under 4 meV more in the first or 8 meV in the second, and that gain is counted. One that runs out of steps may have up to 50 meV left. The size correction (after Kumagai and Oba) uses a static permittivity of 11.7 to 12.0 by axis.", "At a charge of −2 or above, the vacancy's holes can bond the anions around it in many ways. So further starting structures brought those anions together, or moved one towards the empty site. The most promising new structures, if any, were also relaxed in r²SCAN, and count where it finds them clearly lower. A still lower one isn't ruled out."], "caution": "Some of these results are doubtful; see the notes after them.", "structure": {"cell": {"a": 11.984, "b": 5.35, "c": 5.342, "beta": 116.46}, "sites": [["Be", "4c", 0.1216, 0, 0.8631], ["Ge", "4c", 0.1235, 0.4864, 0.379], ["As", "2a", 0, 0.7696, 0], ["As", "4c", 0.2501, 0.2428, 0.2199], ["P", "2b", 0, 0.2189, 0.5]], "relaxed_in": "r²SCAN", "starting_structure": "a calculated one from the Open Quantum Materials Database"}, "values": {"host_band_gap_eV": 1.33, "stable_charges": [1, 0], "further_charges_may_be_stable": true, "transition_levels": [{"charges": "+1/0", "above_valence_band_eV": 0.19, "below_conduction_band_eV": 1.14}]}, "ground_state": {"method": "r²SCAN", "program": "our DFT code", "energy_above_hull_meV_per_atom": 3, "magnetic_order": "none"}, "notes_on_the_results": {"notes": ["VASP then ran HSE06 on five of the defect's structures and on the perfect cell, with the atoms held. Those are the states that were stable in r²SCAN or might become so, and the hybrid hasn't tested any other charge. The valence-band top is the perfect cell's highest level, moved by r²SCAN's step from its k-point to the true top, and the gap of 1.3 eV is HSE06's by our DFT code.", "As the Fermi level rises through the gap, the defect's charge goes from +1 to 0. (+1/0) lies 0.19 eV above the valence-band top and 1.14 eV below the conduction-band bottom. No negative state was found to be stable in the gap (though the crossing (0/−2) lies only 0.23 eV inside the conduction band).", "Counting from the valence-band top, the study from r²SCAN's energies, in the same gap, has (+1/0) at 0.17 eV.", "At a charge of 0, one As atom nearby moves 2.2 Å, into the empty site, and then has 1 P at 2.38 Å and 2 As at 2.47 to 2.50 Å. At a charge of +1, with one unpaired electron and 41% of the atoms' spin on one Ge, one As atom nearby moves 2.1 Å, into the empty site, and then has 1 P at 2.38 Å and 2 As at 2.49 Å.", "At a charge of 0 and +1 it has in effect become As on Ge's site beside a vacancy of As. No barrier to that change was calculated, so a plain vacancy may persist, with other levels. Only the nearest neighbours are listed, so longer bonds may be left out.", "The study in r²SCAN has these doubts, which the hybrid hasn't tested. With the Fermi level at the conduction-band bottom, Be on Ge's site and a distant vacancy of Be together cost 1.9 eV less, so there this vacancy may turn into such a pair.", "The remaining notes are on the crystal's structure and ground state.", "At its size, the gap in r²SCAN is typically 20 to 40% too narrow, by our tests, and can be under half the real one."]}, "run_times": {"this_property": ["Our DFT code, r²SCAN single point (8 atoms, 60 k-points): 11 s on 4 vCPUs (AMD EPYC).", "Our DFT code, HSE06 single point with band energies (8 atoms, 5×5×5 k-mesh, bands at 3 k-points): 99 s on 16 vCPUs (AMD EPYC).", "Our DFT code, r²SCAN single point with band energies (8 atoms, 135 k-points, bands at 4 k-points): 16 s on 4 vCPUs (AMD EPYC).", "Our DFT code, r²SCAN DFPT Γ-point phonons, permittivity and Born charges with their ground state (8 atoms, 128 k-points, 432-point k-mesh for the density and further k-points of its own for the field's response): 1.8 min on 16 vCPUs (AMD EPYC).", "pydefect, finite-size charge corrections, 52 runs: 2 to 3 s each on 4 vCPUs (AMD EPYC), summing to 2.1 min.", "Its runs, timed or not, include those on the perfect crystal, and the semilocal search for the defect's structures."]}}